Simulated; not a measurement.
{"formula": "BaSrNBr", "space_group": "R3m", "property": "spin–orbit splittings at the band edges", "method": {"name": "r²SCAN with spin–orbit coupling", "program": "dft", "known_error": "In our tests on 11 semiconductors with no atom heavier than tellurium, r²SCAN's split-off energies were typically 5% under the measured ones (in Carrier and Wei, arXiv:cond-mat/0403409), while its gaps are usually too narrow, and its spin splittings have had only one test against measurement (Sakano et al., arXiv:1205.3005)."}, "notes": ["The bands, and so the gap, were made self-consistent with spin–orbit coupling, with no atom moved.", "Coordinates of k are in the reciprocal axes of the conventional cell.", "The remaining notes are on the crystal's structure and ground state.", "The gap in r²SCAN+rVV10 is typically 20 to 30% too narrow, by our tests."], "values": {"r²SCAN_gap_without_the_coupling_eV": 2.08, "r²SCAN_gap_with_the_coupling_eV": 2.06, "valence_top_at": "near k = (0.38, 0.21, 0)", "conduction_bottom_at": "zone-boundary point k = (0, 0.5, 1)", "valence_spin_splitting_meV": 48, "conduction_spin_splitting_meV": 0, "conduction_spin_splitting_coefficient_α_eV_Å": "under 0.05"}, "structure": {"cell": {"a": 3.966, "c": 22.924}, "sites": [["Ba", "3a", 0, 0, 0], ["Sr", "3a", 0, 0, 0.2103], ["N", "3a", 0, 0, 0.6024], ["Br", "3a", 0, 0, 0.7793]], "relaxed_in": "r²SCAN+rVV10", "starting_structure": "a calculated one from the Alexandria database"}, "ground_state": {"method": "r²SCAN+rVV10", "program": "dft", "energy_above_hull_meV_per_atom": 0, "magnetic_order": "none"}, "notes_on_the_results": {"notes": ["Without the coupling, neither edge is a threefold level that lies clear of the other bands, so no split-off energy is given.", "Spins at the valence edge: the band's two branches lie 48 meV apart. The edge is a valley away from the k-points at which time reversal makes them meet, so it has no linear coefficient. Of such points the band comes nearest to the edge at the zone-boundary point k = (0, 0.5, 1), 29 meV lower, near which its branches part by 2αk, with α of 0.24 eV Å along [1 0 0] and next to nothing across it.", "Spins at the conduction edge: the band's two branches lie within 1 meV of each other. Near the zone-boundary point k = (0, 0.5, 1) they have no splitting that is linear in k, or one with a coefficient under 0.05 eV Å. The fit gives about 0.020, which is too small to be resolved here."]}, "run_times": {"this_property": ["r²SCAN single point, 2 runs (4 atoms): 3 s (100 k-points) and 6 s (400 k-points) on 4 vCPUs (AMD EPYC).", "r²SCAN single point with band energies, 3 runs (4 atoms, 100 k-points): from 4 s (bands at 29 k-points) to 5 s (bands at 81 k-points) on 4 vCPUs (AMD EPYC), summing to 13 s.", "r²SCAN+SOC single point with band energies (4 atoms, 100 k-points, with a search for the band edges over many further k-points): 5 s on 16 vCPUs (AMD EPYC).", "Together these used 2.8 vCPU-minutes."]}}